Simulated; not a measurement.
{"what": "the C 1s and Si 2p XPS lines at a defect", "defect": "a dangling bond on C, backed by three Si", "place": "0.8 Å into the 4H-SiC from interface 2, 4H-SiC(11-20) under nitrided SiO₂", "stack": "nitrided SiO₂ on 4H-SiC(11-20)", "series": ["XPS lines: the dangling bonds of one stack, in a stack of nitrided SiO₂ on 4H-SiC(11-20)"], "model": "The clean cell has 251 atoms and is 10.7 × 10.1 Å in the plane. It repeats 15 Å of 4H-SiC and 12 Å of amorphous SiO₂, with no vacuum. In the plane the 4H-SiC has r²SCAN's lattice constant (a = 3.078 Å). The film is one small, fully bonded network of about 2.3 g/cm³, which stands in for the glass. Each face has seven Si–O and one C–Si bonds to the film, with six threefold N atoms in place of C. The cell is one of 48 networks that were annealed by switching bonds under a model of springs, with four H atoms on chosen sorts of site. The learned potential PET-MAD relaxed the lowest, and r²SCAN chose among eight for a low energy, a clean gap, a small field in the channel and a usual density. The cell was aged until 47 anneals and pushes with PET-MAD proposed nothing that r²SCAN put 0.01 eV lower. r²SCAN then relaxed its atoms and its period. A real interface has many local structures, and this is only one.", "method": "XPS binding energies by ΔSCF in VASP 6.6.1, with plane waves to 420 eV and PAW potentials, in the screened hybrid HSE06, the meta-GGA r²SCAN and the GGA PBEsol, each self-consistent. A binding energy is the total energy with one core electron taken from one atom, less the ground state's, with the atoms held. The valence electrons relax about the hole. The hole is spherical and has no spin, and the other core electrons are frozen, so there are no multiplets, spin–orbit splittings, satellites or widths. The structures were relaxed beforehand in our DFT code's HSE06. The runs have the one k-point (¼, ¼, ¼). The electron leaves the cell, and the hole's periodic images are removed by this study's own solution of Komsa and Pasquarello's model, with the layers' calculated optical permittivities. That leaves a lone hole at its nearest interface, with the thick layer on each side going on for ever, and with any layer of under 8.5 Å between them as it is. No layer has free carriers. The defect has the lowest form that a search found near its site, from starts that were built by rule or proposed by learned potentials. It's named as it was built, and its bonds show what it became. Only a few of the added and near atoms have a hole. Most near ones were picked for a bond to an added atom or for the largest change of their potential in our DFT code, so they aren't typical. Each charge has the spin that a search for lower electronic states found in our DFT code, and keeps it with the hole. Of the charges that stayed at the defect, those given are up to three that HSE06 has lowest as the Fermi level crosses the gap of 4H-SiC, with the one at its top, and the neutral one of a bare O vacancy. None under −4 was tried, and those over +4 only for some impurities and added protons. The defect's own images are removed by that model too, with static permittivities, and its cell is lined up with the clean stack at the far atoms. The PAW files are C, H, N, O and Si_GW. VASP's warning from BRMIX comes once, as a charged cell's run starts from neutral atoms' densities, and is harmless there. Where mixing didn't settle, a run went on by direct minimisation, and any error from FEXCP is that first try's.", "known_errors": "Against measurements, this study's HSE06 values (r²SCAN's at metals) were off on average by 0.32 eV (28.4%) in 55 shifts of atoms at interfaces or defects (with the right sign in 50 of the 51 of 0.3 eV or more), 0.33 eV (12.1%) in 16 shifts between layers (with the right sign in 16 of the 16 of 0.3 eV or more) and 0.42 eV (42% of a typical shift of 1 eV) in 38 lines counted from another element's or from a metal's Fermi level. Our marks are 25% with nine right signs in ten for each of the first two groups, and 0.5 eV for the third. By those, the first misses. Without GeO₂'s values, whose miss led us to change Ge's PAW file, the first group was 0.29 eV (26.6%) off, and the first misses. 49 more measured values have no calculated one. A measured peak's assignment to a bonding is itself often inferred, and some were measured on another shell, as Ga's and Ge's 3d. Of the shifts in the first two groups, Si's 36 were 0.20 eV (10.8%) off. As a test of the frozen core, HSE06's shifts between gas molecules were set against all-electron ΔSCF in PySCF: C 1s was, on average over 6 shifts, 0.09 eV (2%) off, mostly too large; Si 2p was, on average over 5 shifts, 0.26 eV (12%) too large. In r²SCAN, a cell of twice the area moved six shifts in three clean stacks by up to 0.04 eV (4% of a shift of 1 eV), and a 4 × 4 mesh of k-points by up to 0.01. A shift between two layers includes this model's interface dipole. Its error can only be judged from the band offsets, which have the functional's own error too. Over this study's defects the size checks average 0.02, 0.03 and 0.07 eV at charges 0, ±1 and ±2 (about 9, 3 and 6% of the initial-state changes), though far-reaching forms have none. At ±3 and ±4, where few have one, the correction for the defect's images averages 0.4 eV (25%). No higher charge has one, so those are the least sure. ", "notes": ["An unpaired electron splits the lines of the atoms that it lies on, and the values are of the mean.", "No value is given where it wasn't run, as r²SCAN's hole had drawn electrons into an empty level. That is so in HSE06 for C14 in charge 0.", "No value is given where the hole pulls an empty level under the filled ones, and draws electrons into it, which sudden photoemission need not do. That is so in r²SCAN and PBEsol for C14 in charge 0, and in PBEsol for Si15 in charge 0."], "conventions": "A shift is positive where the binding energy is higher, and counts from a layer's mean line in the clean stack: C 1s and Si 2p from that of the 4H-SiC. A mean line is that of the layer's regular inner atoms, with their mean initial state and the mean screening of up to three of them. A shift's initial-state part is that of the core's Kohn–Sham level in the ground state, and its final-state part is the rest, which comes from how the hole is screened. Each binding energy is calculated as a difference from the same line in a gas, and put on an absolute scale by the measured C 1s at 290.91 eV in CH₄ (as given in Huang, J. Chem. Theory Comput., 20, 7990, 2024) and Si 2p at 107.3 eV in SiH₄ (as given in Ozaki, arXiv:1607.05544, 2016). A shift uses no measured value. The valence edge of 4H-SiC is its bulk's, at the layer's middle in the clean stack, in each functional's own bands, and a crystal's includes spin–orbit coupling. Its distance from this cell's last filled level is our DFT code's, with r²SCAN's for PBEsol. A measurement from the Fermi level is higher by that level's height over the edge. An IAO charge is an atom's charge in our DFT code's intrinsic atomic orbitals, in HSE06, without the hole. Atoms keep their numbers in the clean stack. A depth counts from the plane that divides two layers, which an interface's own atoms can lie on either side of. Both interfaces are 4H-SiC(11-20) under nitrided SiO₂. Added atoms follow the last. A change is an atom's binding energy with the defect, less its own in the clean stack. Places in Å count from the defect's centre, with z across the layers. A size check is what a cell of twice the area, relaxed again, would add to a line's initial-state part, going by the potential at that atom in our DFT code's HSE06. The values don't include it.", "mean_lines_of_the_clean_stack": [{"line": "Si 2p", "layer": "4H-SiC", "inner_atoms": 48, "of_which_a_hole_counts_in_the_mean": 1, "shift_eV": "the zero", "Si 2p binding energy from the valence edge of 4H-SiC, eV": {"HSE06": 99.26, "r²SCAN": 99.61, "PBEsol": 99.83}, "standard_deviation_of_their_initial_state_shifts_in_PBEsol_eV": 0.07, "slope_of_the_layer's_initial_state_shifts_along_z_in_PBEsol_eV_per_nm": 0.0, "part of the line that is screening by the other layers, in the continuum model, eV": 0.04}, {"line": "C 1s", "layer": "4H-SiC", "inner_atoms": 48, "of_which_a_hole_counts_in_the_mean": 1, "shift_eV": "the zero", "C 1s binding energy from the valence edge of 4H-SiC, eV": {"HSE06": 281.51, "r²SCAN": 281.8, "PBEsol": 282.26}, "standard_deviation_of_their_initial_state_shifts_in_PBEsol_eV": 0.06, "slope_of_the_layer's_initial_state_shifts_along_z_in_PBEsol_eV_per_nm": 0.0, "part of the line that is screening by the other layers, in the continuum model, eV": 0.04}, {"line": "Si 2p", "layer": "amorphous SiO₂", "inner_atoms": 16, "of_which_a_hole_counts_in_the_mean": 3, "shift_eV": {"HSE06": 2.8, "r²SCAN": 2.86, "PBEsol": 2.62}, "Si 2p binding energy from the valence edge of 4H-SiC, eV": {"HSE06": 102.06, "r²SCAN": 102.47, "PBEsol": 102.45}, "standard_deviation_of_their_initial_state_shifts_in_PBEsol_eV": 0.14, "slope_of_the_layer's_initial_state_shifts_along_z_in_PBEsol_eV_per_nm": 0.04, "part of the line that is screening by the other layers, in the continuum model, eV": -0.16}], "the_same_atoms_in_the_clean_stack": [{"atom": "C14", "place": "0.7 Å into the 4H-SiC from interface 2", "bonds_angstrom": {"H163": 1.096, "Si27": 1.876, "Si13": 1.877, "Si15": 1.885}, "iao_charge": -1.04, "C 1s shift, eV": {"HSE06": 0.45, "r²SCAN": 0.49, "PBEsol": 0.4}, "parts_of_PBEsol's_shift_eV": {"initial_state": -0.05, "final_state": 0.45}}, {"atom": "Si15", "place": "0.7 Å into the 4H-SiC from interface 2", "bonds_angstrom": {"O207": 1.631, "N16": 1.764, "C32": 1.883, "C14": 1.885}, "iao_charge": 1.38, "Si 2p shift, eV": {"HSE06": 1.02, "r²SCAN": 1.04, "PBEsol": 0.94}, "parts_of_PBEsol's_shift_eV": {"initial_state": 0.51, "final_state": 0.43}}], "with_the_defect": [{"charge": "0", "net_spin_moment_mu_B": 1, "hirshfeld_spins_in_dft's_HSE06": {"C14": 0.62}, "Fermi levels at which our DFT code's HSE06 has it lowest of the charges that stayed at the defect, in eV over the valence edge of 4H-SiC where that layer comes nearest, in a gap of 3.13 eV": [0.0, 1.73], "place": "0.8 Å into the 4H-SiC from interface 2", "atoms_with_a_hole": [{"atom": "C14", "which": "0.0 Å from the defect's centre", "place": "0.8 Å into the 4H-SiC from interface 2", "bonds_angstrom": {"Si27": 1.85, "Si13": 1.855, "Si15": 1.862}, "bond_angles_degrees": [111, 112, 123], "iao_charge": -0.86, "size_check_eV": 0.0}, {"atom": "Si15", "which": "1.9 Å from the defect's centre", "place": "0.7 Å into the 4H-SiC from interface 2", "bonds_angstrom": {"O207": 1.627, "N16": 1.758, "C14": 1.862, "C32": 1.892}, "iao_charge": 1.38, "Si 2p shift, eV": {"HSE06": 1.01, "r²SCAN": 1.0}, "change_eV": {"HSE06": -0.01, "r²SCAN": -0.04}, "size_check_eV": 0.0}], "near_atoms_angstrom": {"C14": [0.0, 0.0, 0.0], "Si27": [-1.01, 0.7, 1.38], "Si13": [-0.19, -1.84, -0.12], "Si15": [1.65, 0.85, -0.11], "O226": [0.3, -2.28, -1.59], "C46": [-0.09, 0.05, 2.91], "C32": [2.59, 0.06, 1.33], "C24": [0.83, -2.48, 1.32], "N16": [1.47, 2.59, 0.09], "O207": [2.58, 0.73, -1.44], "C26": [-2.76, 0.01, 1.3], "C28": [-1.03, 2.58, 1.42], "N4": [-1.75, -2.62, 0.09], "Si9": [-0.12, 3.28, -0.04], "O223": [-0.99, 2.85, -1.37], "O218": [0.97, -0.16, -3.18], "Si47": [1.69, 0.68, 2.9]}, "PBEsol's initial-state changes of the near atoms' lines, with no hole, eV": {"C14 1s": 0.49, "Si27 2p": -0.05, "Si13 2p": -0.04, "Si15 2p": -0.03, "O226 1s": -0.02, "C46 1s": 0.07, "C32 1s": 0.06, "C24 1s": 0.06, "N16 1s": -0.01, "O207 1s": -0.02, "C26 1s": 0.01, "C28 1s": 0.01, "N4 1s": 0.0, "Si9 2p": -0.01, "O223 1s": -0.05, "O218 1s": -0.04, "Si47 2p": 0.01}}, {"charge": "−1", "net_spin_moment_mu_B": 0, "Fermi levels at which our DFT code's HSE06 has it lowest of the charges that stayed at the defect, in eV over the valence edge of 4H-SiC where that layer comes nearest, in a gap of 3.13 eV": [1.74, 3.13], "place": "0.7 Å into the 4H-SiC from interface 2", "atoms_with_a_hole": [{"atom": "C14", "which": "0.0 Å from the defect's centre", "place": "0.7 Å into the 4H-SiC from interface 2", "bonds_angstrom": {"Si27": 1.79, "Si13": 1.795, "Si15": 1.797}, "bond_angles_degrees": [108, 109, 118], "iao_charge": -1.24, "C 1s shift, eV": {"HSE06": -2.06, "r²SCAN": -2.01, "PBEsol": -1.89}, "parts_of_PBEsol's_shift_eV": {"initial_state": -1.91, "final_state": 0.02}, "change_eV": {"HSE06": -2.51, "r²SCAN": -2.5, "PBEsol": -2.29}, "parts_of_PBEsol's_change_eV": {"initial_state": -1.86, "final_state": -0.43}, "size_check_eV": 0.02}, {"atom": "Si15", "which": "1.8 Å from the defect's centre", "place": "0.7 Å into the 4H-SiC from interface 2", "bonds_angstrom": {"O207": 1.652, "N16": 1.787, "C14": 1.797, "C32": 1.92}, "iao_charge": 1.35, "Si 2p shift, eV": {"HSE06": -0.08, "r²SCAN": -0.05, "PBEsol": -0.07}, "parts_of_PBEsol's_shift_eV": {"initial_state": -0.45, "final_state": 0.38}, "change_eV": {"HSE06": -1.1, "r²SCAN": -1.09, "PBEsol": -1.01}, "parts_of_PBEsol's_change_eV": {"initial_state": -0.96, "final_state": -0.05}, "size_check_eV": 0.0}], "near_atoms_angstrom": {"C14": [0.0, 0.0, 0.0], "Si27": [-0.9, 0.63, 1.42], "Si13": [-0.11, -1.79, -0.02], "Si15": [1.63, 0.76, 0.0], "O226": [0.42, -2.34, -1.46], "N16": [1.54, 2.53, 0.18], "O207": [2.62, 0.66, -1.32], "C46": [-0.03, 0.0, 3.02], "C32": [2.67, 0.01, 1.43], "C26": [-2.68, -0.04, 1.41], "C24": [0.9, -2.53, 1.42], "C28": [-0.96, 2.52, 1.52], "N4": [-1.67, -2.65, 0.19], "Si9": [-0.04, 3.22, 0.05], "O223": [-0.92, 2.86, -1.29], "O218": [1.05, -0.22, -3.14], "O250": [-3.15, -0.25, -1.5]}, "PBEsol's initial-state changes of the near atoms' lines, with no hole, eV": {"C14 1s": -1.86, "Si27 2p": -0.91, "Si13 2p": -0.92, "Si15 2p": -0.96, "O226 1s": -0.67, "N16 1s": -0.64, "O207 1s": -0.68, "C46 1s": -0.66, "C32 1s": -0.61, "C26 1s": -0.56, "C24 1s": -0.61, "C28 1s": -0.56, "N4 1s": -0.59, "Si9 2p": -0.56, "O223 1s": -0.67, "O218 1s": -0.62, "O250 1s": -0.56}}], "agreement_of_the_functionals_on_the_changes": {"margin": 0.1, "all methods": {"on_each_atom's_sign": {"agree": 2, "disagree": 0, "too_close_to_tell": 1}, "on_each_pair's_order": {"agree": 3, "disagree": 0}}, "r²SCAN against HSE06": {"on_each_atom's_sign": {"agree": 2, "disagree": 0, "too_close_to_tell": 1}, "on_each_pair's_order": {"agree": 3, "disagree": 0}, "mean_difference": -0.00333, "mean_absolute_difference_as_percent_of_the_mean_size": 1.4, "mean_absolute_difference_in_changes_between_atoms_as_percent_of_their_mean_size": 1.6}, "PBEsol against HSE06": {"on_each_atom's_sign": {"agree": 2, "disagree": 0}, "on_each_pair's_order": {"agree": 1, "disagree": 0}, "mean_difference": 0.155, "mean_absolute_difference_as_percent_of_the_mean_size": 8.6, "mean_absolute_difference_in_changes_between_atoms_as_percent_of_their_mean_size": 9.2}}, "median minutes for one hole on 32 CPUs, with each functional starting from the last one's orbitals": {"PBEsol": 2.4, "r²SCAN": 3.2, "HSE06": 13.9}, "run_times": ["single points of the ground state in VASP, in PBEsol, then r²SCAN, then HSE06, 3 runs (250 to 251 atoms): 891 to 2,788 s each on 32 vCPUs (AMD EPYC).", "single points with a core hole in VASP, in PBEsol, then r²SCAN, then HSE06, 10 runs (250 to 251 atoms): 838 to 1,591 s each on 32 vCPUs (AMD EPYC, Intel Xeon).", "single points with a core hole in VASP, in PBEsol, then r²SCAN (250 atoms): 1,046 s on 32 vCPUs (AMD EPYC)."]}